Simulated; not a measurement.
{"film": "amorphous In–Ga–Zn oxide (In:Ga:Zn = 1:1:4)", "defect": "an oxygen vacancy", "method": "Plane-wave PAW DFT in VASP 6.6.1, with the potentials In_d, Ga_d_GW, Zn, O and H, at 450 eV, in a periodic amorphous cell of about 72 metal atoms, made self-consistent at the one k-point (¼, ¼, ¼). Each run begins with a rough one in PBEsol, which in a charged cell gives a BRMIX warning, as it starts from neutral atoms. Every run is a single point at a structure that r²SCAN relaxed in our DFT code, in a cell that a learned potential had quenched. A defect's structure is a minimum from a search about one site. It needn't be the lowest there, nor its charge the stable one. The cell has one defect for about 100 O, and a uniform background cancels any charge. Its O are matched to the perfect film's by the least movement, which also names any vacant site, and a distance from the defect is from the nearest of that site and its H. r²SCAN and LAK are meta-GGAs, and HSE06 is a screened hybrid. A quadrupole coupling, as NMR sees it, is C_Q = eQV_zz/h, where V_zz is the largest principal value in size of the electric field gradient at the nucleus, with the atoms at rest and no spin. η is that tensor's asymmetry, from 0 to 1, and near 1 the sign of C_Q means little. Q is 2.85783 for ²H, −25.58 for ¹⁷O, 772 for ¹¹⁵In, 107 for ⁷¹Ga and 122 for ⁶⁷Zn, in mb (Pyykkö, Mol. Phys. 116, 1328, 2018), the last good to 8%. The cores are frozen, so their polarisation is left out. The atoms described are any H, any hydroxyl's O, the nearest metal to any H on metal and, where electrons are trapped, the nearby metal or pair of metals whose spheres gain most s electrons in r²SCAN. Beside an H, those must also match the metals that hold the electrons in our DFT code. If that leaves no O or no metal, the most changed one is added, which is that within 4 Å whose 1s level the defect moves most, up or down. In, Ga and Zn count as bonded to O within 2.65, 2.35 and 2.5 Å, and to H within 2.45, 2.2 and 2.25, and H to O within 1.3.", "film's_making": "The film is modelled by 6 cubic, periodic and stoichiometric cells of 156 atoms, with no surface and no hydrogen of their own. A learned potential cooled each from a melt, at 10 K/ps from 1,900 to 700 K, at no pressure. 2 more of this film's cells were dropped for beginning to crystallise. r²SCAN relaxed the cells to zero pressure, though a cube keeps a shear stress of about 1 GPa, and aged them: it put a vacancy (neutral, and +2) or a proton at each O, or a hydride beside each metal atom, relaxed, undid that and relaxed again, and kept any form that was over 0.04 eV lower with no O–O or metal–metal bond. A wider search can still find lower ones. A sputtered or ALD film isn't made so, and its structure may differ.", "known_errors": "Against PySCF's r²SCAN with all electrons in 11 small molecules, the gradients at In, Ga and Zn were on average 10 to 12% too small with the usual potentials, and 2 to 4% with semicore ones, which free the next s and p shells. With either they were about 4% too small at O, and 3% too large at H. In four cells of amorphous InGaZnO₄, semicore potentials raised In's by 10%, Ga's by 9% and Zn's by 4%. No value here is corrected for that. In five defects' cells with the usual potentials, a cutoff of 600 eV or four k-points moved an element's in r²SCAN by under 1% on average. No larger cell was tried, and no second code has repeated a film.", "lab_check": "Against seven measured couplings of Zn, Ga and O in crystalline oxides and hydroxides, r²SCAN's median miss was 20%, which misses our bar of 15%, LAK's 20% and HSE06's 18%. r²SCAN's were 20 to 26% too small at three Ga, 43% at the one Zn, and up to 17% too large at three O. With semicore potentials, which we tried afterwards, its median miss was 18%. We found none at In or H, or in a film.", "series": "Quadrupole couplings: oxygen vacancies in amorphous In–Ga–Zn oxide (In:Ga:Zn = 1:1:4)", "cell": {"name": "cell 5, site 98", "atoms_with_no_defect": "In12 Ga12 Zn48 O84", "side_Å": 12.55, "film's_density_g/cm³": 5.7}, "charge": "+2", "metals_about_the_vacant_site_in_the_perfect_film": "InZn3", "atoms_within_4_Å_of_the_defect_or_described_below,_by_their_numbers_in_this_cell,_xyz_in_Å": "the vacant site: 0.00 0.00 0.00; Zn 51: -1.04 0.68 1.34; O 89: -1.72 0.57 -0.47; Zn 30: -1.15 -1.10 -1.20; Zn 46: 0.75 1.47 -1.38; O 105: -0.39 -1.10 2.13; In 7: 1.05 -2.03 0.84; O 131: 2.04 1.62 -0.06; O 75: -0.37 -2.71 -0.46; O 149: 0.40 1.72 2.40; O 125: 2.32 -1.82 -0.91; O 150: -0.15 -1.20 -3.00; O 141: 2.62 -0.98 1.69; O 94: -0.59 2.01 -2.56; O 82: 2.19 0.71 -2.56; Ga 21: 2.10 2.17 1.70; Zn 29: 0.62 0.03 3.49; O 116: -2.39 1.50 2.51; In 0: 2.07 -1.36 -2.93; In 11: -2.87 2.26 -1.35; Zn 57: -0.62 0.55 -3.88; Ga 18: 3.73 -1.36 0.23", "nuclei": [{"nucleus": "¹⁷O of atom 105", "is": "the most changed O within 4 Å", "neighbours_(and_how_many_O_each_metal_has)": "Zn at 1.96 Å (4 O), Zn at 2.04 Å (4 O), Zn at 2.05 Å (4 O), In at 2.14 Å (5 O)", "from_the_defect_Å": 2.43, "in_the_perfect_film": "Zn at 1.91 Å (4 O), Zn at 2.00 Å (4 O), Zn at 2.11 Å (4 O), In at 2.16 Å (6 O)", "moved_from_there_Å": 0.34, "in_the_perfect_film_in_r²SCAN": {"C_Q_MHz": -3.03, "η": 0.68}, "C_Q_MHz": {"r²SCAN": -2.04, "LAK": -1.96, "HSE06": -2.05}, "η": {"r²SCAN": 0.8, "LAK": 0.76, "HSE06": 0.93}}, {"nucleus": "⁶⁷Zn of atom 46", "is": "the most changed metal within 4 Å", "neighbours": "O at 1.85, 1.86 and 2.01 Å; nearest metal Zn at 2.86 Å", "from_the_defect_Å": 2.15, "in_the_perfect_film": "O at 1.91, 1.93, 1.94 and 2.00 Å; nearest metal Zn at 3.01 Å", "moved_from_there_Å": 0.27, "in_the_perfect_film_in_r²SCAN": {"C_Q_MHz": 20.5, "η": 0.75}, "C_Q_MHz": {"r²SCAN": 44.4, "LAK": 45.0, "HSE06": 45.9}, "η": {"r²SCAN": 0.92, "LAK": 0.9, "HSE06": 0.99}}], "other_atoms_within_4_Å": {"columns": "the atom (and its neighbours), its distance from the defect in Å, C_Q in MHz in the perfect film in r²SCAN, the same here in r²SCAN, LAK and HSE06, and η here in r²SCAN", "rows": ["Zn 51 (4 O) 1.83 -29.3 17.8 18.2 18.4 0.86", "O 89 (InZn2, was InZn3) 1.87 -3.96 5.61 5.29 5.78 0.48", "Zn 30 (4 O) 2.00 27.5 -25.9 -26.3 -27.4 0.75", "In 7 (5 O, was 6 O) 2.44 -165 -246 -245 -261 0.77", "O 131 (InGaZn) 2.60 4.81 4.96 4.58 5.19 0.44", "O 75 (InZn3) 2.78 3.45 3.67 3.45 3.82 0.73", "O 149 (GaZn3) 2.98 -2.91 -2.27 -2.06 -2.42 0.69", "O 125 (In2Ga) 3.08 -3.86 4.21 3.91 4.45 0.84", "O 150 (InGaZn2) 3.24 3.77 2.43 2.33 2.54 0.67", "O 141 (InGaZn) 3.27 3.62 3.78 3.54 3.91 0.11", "O 94 (InZn3) 3.31 -1.38 -1.84 -1.88 -1.87 0.97", "O 82 (In2Zn2) 3.44 -1.78 -1.90 -1.75 -2.07 0.77", "Ga 21 (4 O) 3.46 -10.5 9.8 9.7 10.1 0.81", "Zn 29 (4 O) 3.55 -15.8 17.1 17.5 17.5 0.76", "O 116 (In2Zn2) 3.77 2.89 2.58 2.35 2.76 0.63", "In 0 (5 O) 3.83 161 265 262 279 0.58", "In 11 (6 O) 3.90 204 150 149 158 0.90", "Zn 57 (4 O) 3.96 -29.0 -17.7 -18.0 -18.6 0.77", "Ga 18 (4 O) 3.98 10.7 -12.1 -12.2 -12.6 0.72"]}, "run_times": ["r²SCAN ground state, with core levels and field gradients, in VASP, 2 runs (155 to 156 atoms): 602 to 614 s each on 16 vCPUs (AMD EPYC).", "LAK ground state, with core levels and field gradients, in VASP (155 atoms): 617 s on 16 vCPUs (Intel Xeon).", "HSE06 ground state, with core levels and field gradients, in VASP (155 atoms): 2,626 s on 16 vCPUs (AMD EPYC)."]}